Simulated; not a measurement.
{"formula": "TaO(PO4)", "space_group": "Pnma", "property": "relaxed structure and formation energy", "method": {"name": "r²SCAN", "program": "dft", "known_error": "On oxides and halides in our tests, it missed measured formation enthalpies by 0.07 eV per atom and volumes by 1% on average. Its competing phases and elements may have used any of our builds. Put on one zero, their energies agreed within 0.13 meV per atom in nine of ten, but about one magnetic run in fifty ended in another state."}, "notes": ["A learned potential took the relaxation's first steps, and DFT finished it. No distortion of lower symmetry was looked for, except any that an order of spins or orbitals brings, so the crystal may be unstable against one.", "The values with spin–orbit coupling rest on a further run, with no atom moved. All the others leave it out.", "The hull is built from a list of measured and predicted phases of these elements, in the same method. Most of those were relaxed by a learned potential and then loosely by DFT, which in a few left the potential's cell as it was.", "In our tests the cohesive energies of 22 transition metals missed by 0.4 eV per atom on average, and a compound carries its elements' errors in proportion.", "A label such as O1 counts that element's sites, in the structure's order.", "The formation energy is relative to bcc Ta, black P (measured enthalpies usually start from red P or else from white P, which lies higher) and O₂ molecules.", "In a wide-gap oxide of Ti, V, Nb, Ta, Mo or W, the gap in r²SCAN is typically 0 to 15% below the measured edge of absorption, by our tests."], "structure": {"cell": {"a": 11.329, "b": 5.366, "c": 6.721}, "sites": [["Ta", "4c", 0.0625, 0.25, 0.1684], ["P", "4c", 0.346, 0.25, 0.9724], ["O", "4a", 0, 0, 0], ["O", "4c", 0.215, 0.25, 0.0295], ["O", "4c", 0.4186, 0.25, 0.1647], ["O", "8d", 0.1278, 0.5155, 0.3533]], "relaxed_in": "r²SCAN", "before_relaxation": {"source": "a calculated one from the Materials Project", "space_group": "P2_1/m", "cell": {"a": 6.716, "b": 5.365, "c": 11.318, "beta": 90.16}, "sites": [["Ta", "2e", 0.1683, 0.25, 0.9366], ["Ta", "2e", 0.3302, 0.25, 0.4381], ["P", "2e", 0.5291, 0.25, 0.1549], ["P", "2e", 0.9736, 0.25, 0.6536], ["O", "2a", 0, 0, 0], ["O", "2d", 0.5, 0, 0.5], ["O", "2e", 0.0244, 0.25, 0.7852], ["O", "2e", 0.1682, 0.25, 0.5841], ["O", "2e", 0.3408, 0.25, 0.0786], ["O", "2e", 0.4656, 0.25, 0.2843], ["O", "4f", 0.144, 0.516, 0.3747], ["O", "4f", 0.3506, 0.5162, 0.8691]]}}, "values": {"formation_energy_eV_per_atom": -2.812, "energy_above_hull_meV_per_atom": 0, "cohesive_energy_eV_per_atom": 6.46, "band_gap_eV": 3.56, "gap_is_direct": true, "least_direct_gap_eV": 3.56, "density_g_per_cm3": 4.75, "volume_Å3_per_atom": 14.59, "magnetic_order": "none", "formation_energy_with_spin_orbit_eV_per_atom": -2.809, "band_gap_with_spin_orbit_eV": 3.5, "least_direct_gap_with_spin_orbit_eV": 3.5, "dimensions_of_bonding": 3, "is_polar": false, "nearest_neighbours_Å": {"P–O": 1.52, "Ta–O": 1.89}, "neighbours": {"Ta": "6 O at 1.89 to 2.03 Å [TaO₆ octahedron]", "P": "4 O (2 at 1.52 and 2 at 1.53 Å)", "O1": "2 Ta at 1.89 Å (180° apart)", "O2": "1 P at 1.53 Å and 1 Ta at 1.96 Å (P–O–Ta 166°)", "O3": "1 P at 1.53 Å and 1 Ta at 1.98 Å (P–O–Ta 157°)", "O4": "1 P at 1.52 Å and 1 Ta at 2.03 Å (P–O–Ta 167°)"}, "shortest_distances_of_other_pairs_Å": {"Ta–Ta": 3.78}, "lowest_mixture_of_other_formulas": [{"formula": "Ta7(P2O7)8", "space_group": "R-3", "share_of_atoms": 0.659, "formation_energy_eV_per_atom": -2.485, "structure_is_from": "the Materials Project"}, {"formula": "Ta9O21(PO4)", "space_group": "I-4", "share_of_atoms": 0.329, "formation_energy_eV_per_atom": -3.044, "structure_is_from": "the Materials Project"}, {"formula": "O2", "space_group": "C2/m", "share_of_atoms": 0.013, "formation_energy_eV_per_atom": -0.028, "structure_is_from": "the Materials Project"}], "energy_above_that_mixture_meV_per_atom": -173}, "measured": ["Measured on TaPO5 (P21/c): volume 14.08 Å³/atom (diffraction)."], "notes_on_the_results": {"notes": ["The crystal's relaxation began in space group P2_1/m with 28 atoms in the primitive cell, and ended within 0.03 Å of the higher symmetry of space group Pnma.", "Through its 6 O, Ta shares corners with 2 Ta (Ta–O–Ta 180°) and 4 P. Through its 4 O, P shares corners with 4 Ta.", "Another structure of this formula, one built by analogy with a form of NbPO₅, in space group Pna2_1, is level with the crystal, and has nearly the same volume.", "No moments survive from a start with parallel spins.", "The band gap is direct, at Γ. The valence bands are as high at the zone-boundary point k = (0.5, 0, 0.5), to within 0.01 eV. Here k is in the reciprocal axes of the conventional cell."]}, "run_times": {"relaxation_and_ground_state": ["r²SCAN single point (28 atoms, 24 k-points, spin-polarised): 8 s on 16 vCPUs (AMD EPYC).", "r²SCAN single point (28 atoms, 18 k-points): 11 s on 4 vCPUs (AMD EPYC).", "r²SCAN relaxation (28 atoms, 24 k-points, 8 steps): 38 s on 4 vCPUs (Intel Xeon 6975P-C).", "r²SCAN relaxation (28 atoms, 96 k-points, 2 steps): 10 s on 16 vCPUs (AMD EPYC).", "r²SCAN single point with band energies, 3 runs (28 atoms, 24 k-points): from 7 s (bands at 10 k-points) to 10 s (bands at 60 k-points) on 16 vCPUs (AMD EPYC), summing to 25 s.", "r²SCAN+SOC single point with band energies (28 atoms, 18 k-points, bands at 12 k-points): 18 s on 16 vCPUs (AMD EPYC).", "Together these used 20 vCPU-minutes."]}}